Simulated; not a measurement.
{"series": "Binding of Cl⁻, to give M(III) with 3 × chloride, at a net charge of 0", "what_changes": "the element M", "about": "These values are gathered from the members' own records, and the series may have further members that aren't given here. A pair of members is compared in the methods that have both. The methods disagree on it if two put it in opposite orders, each by more than any stated margin, and it's otherwise too close to tell if one is within that margin. Signs are counted likewise. A percentage is null where the mean size is within the margin. Agreement between methods doesn't show that they're right.", "quantities": [{"quantity": "log₁₀ K of binding, with 12 outer waters", "methods_and_checks": ["Single points in def2-TZVPD and SMD water, with any CCSD(T) in a local approximation (DLPNO) and near its basis limit, on B3LYP-D4's structures and vibrations of the lowest forms that a learned potential proposed, at 25 °C. Any CCSD(T) has ωB97M-V's outer waters. All methods share their arrangements, which scatter by about 6 kJ/mol a solute, so small differences between members may be chance. Against 553 binding constants that were measured, or follow from measured constants, ωB97M-V's values with 12 outer waters were 2.5 powers of ten off on average (50% of their mean size), with a mean error of +1.8. The other methods' average misses were: PBE0-D3(BJ) 3.3, r²SCAN-D4 2.9, CCSD(T) 2.5 (on 131). Between like-charged cases that differ only in the ion or the ligand, the 2741 changes were off by 67% of their measured mean size, and 92% of the 1754 of a power of ten or more had the right sign. Within one oxidation state, the 2708 changes were off by 67% of their measured mean size, and 92% of the 1736 of a power of ten or more had the right sign. The check of ωB97M-V, whose marks were 2 powers of ten, 50% and 85%, was missed."], "members": [{"member": "Cr", "note": "[CrCl₂(H₂O)₄]⁺ + Cl⁻ ⇌ [CrCl₃(H₂O)₃] + H₂O.", "ωB97M-V": -4.0, "PBE0-D3(BJ)": -3.0, "r²SCAN-D4": -3.3}, {"member": "Fe", "note": "[FeCl₂(H₂O)₄]⁺ + Cl⁻ ⇌ [FeCl₃(H₂O)₃] + H₂O.", "ωB97M-V": 2.1, "PBE0-D3(BJ)": 2.1, "r²SCAN-D4": 1.9}, {"member": "Ga", "note": "[GaCl₂(H₂O)₄]⁺ + Cl⁻ ⇌ [GaCl₃(H₂O)] + 3 H₂O.", "ωB97M-V": -3.1, "PBE0-D3(BJ)": 2.3, "r²SCAN-D4": -2.3, "CCSD(T)": 1.8}, {"member": "Rh", "note": "[RhCl₂(H₂O)₄]⁺ + Cl⁻ ⇌ [RhCl₃(H₂O)₃] + H₂O.", "ωB97M-V": 1.7, "PBE0-D3(BJ)": 2.6, "r²SCAN-D4": 2.1, "CCSD(T)": 3.1}, {"member": "In", "note": "[InCl₂(H₂O)₄]⁺ + Cl⁻ ⇌ [InCl₃(H₂O)₃] + H₂O.", "ωB97M-V": -4.1, "PBE0-D3(BJ)": -3.5, "r²SCAN-D4": -4.7, "CCSD(T)": -3.2}, {"member": "Ir", "note": "[IrCl₂(H₂O)₄]⁺ + Cl⁻ ⇌ [IrCl₃(H₂O)₃] + H₂O.", "ωB97M-V": 2.8, "PBE0-D3(BJ)": 3.5, "r²SCAN-D4": 2.6, "CCSD(T)": 4.7}, {"member": "Au", "note": "[AuCl₂(H₂O)₂]⁺ + Cl⁻ ⇌ [AuCl₃(H₂O)] + H₂O.", "ωB97M-V": 3.2, "PBE0-D3(BJ)": 4.3, "r²SCAN-D4": 2.6, "CCSD(T)": 4.8}, {"member": "Bi", "note": "[BiCl₂(H₂O)₆]⁺ + Cl⁻ ⇌ [BiCl₃(H₂O)₃] + 3 H₂O.", "ωB97M-V": 0.3, "PBE0-D3(BJ)": 5.0, "r²SCAN-D4": 1.9, "CCSD(T)": 3.4}], "agreement": {"margin": 0.5, "all methods": {"on_each_member's_sign": {"agree": 6, "disagree": 1, "too_close_to_tell": 1}, "on_each_pair's_order": {"agree": 17, "disagree": 4, "too_close_to_tell": 7}}, "PBE0-D3(BJ) against ωB97M-V": {"on_each_member's_sign": {"agree": 6, "disagree": 1, "too_close_to_tell": 1}, "on_each_pair's_order": {"agree": 19, "disagree": 4, "too_close_to_tell": 5}, "mean_difference": 1.8, "mean_absolute_difference_as_percent_of_the_mean_size": 67.6, "mean_absolute_difference_in_changes_between_members_as_percent_of_their_mean_size": 58.4}, "r²SCAN-D4 against ωB97M-V": {"on_each_member's_sign": {"agree": 7, "disagree": 0, "too_close_to_tell": 1}, "on_each_pair's_order": {"agree": 21, "disagree": 0, "too_close_to_tell": 7}, "mean_difference": 0.237, "mean_absolute_difference_as_percent_of_the_mean_size": 23.9, "mean_absolute_difference_in_changes_between_members_as_percent_of_their_mean_size": 25.2}, "CCSD(T) against ωB97M-V": {"on_each_member's_sign": {"agree": 4, "disagree": 1, "too_close_to_tell": 1}, "on_each_pair's_order": {"agree": 13, "disagree": 0, "too_close_to_tell": 2}, "mean_difference": 2.3, "mean_absolute_difference_as_percent_of_the_mean_size": 90.8, "mean_absolute_difference_in_changes_between_members_as_percent_of_their_mean_size": 45.7}}}, {"quantity": "log₁₀ K of binding, with no outer waters", "methods_and_checks": ["Single points in def2-TZVPD and SMD water, with any CCSD(T) in a local approximation (DLPNO) and near its basis limit, on B3LYP-D4's structures and vibrations of the lowest forms that a learned potential proposed, at 25 °C. Each species' form was chosen by ωB97M-V, allowing for outer waters, and so needn't be its lowest without them, or in another method. Against 553 binding constants that were measured, or follow from measured constants, ωB97M-V's values with no outer waters were 9.3 powers of ten off on average (185% of their mean size), with a mean error of +9.3. The other methods' average misses were: PBE0-D3(BJ) 10.0, r²SCAN-D4 10.1, LC-ωPBE-D3(BJ) 10.4, CCSD(T) 9.1 (on 188). Between like-charged cases that differ only in the ion or the ligand, the 2741 changes were off by 121% of their measured mean size, and 93% of the 1754 of a power of ten or more had the right sign. Within one oxidation state, the 2708 changes were off by 120% of their measured mean size, and 93% of the 1736 of a power of ten or more had the right sign. The check of ωB97M-V, whose marks were 2 powers of ten, 50% and 85%, was missed."], "members": [{"member": "Cr", "note": "[CrCl₂(H₂O)₄]⁺ + Cl⁻ ⇌ [CrCl₃(H₂O)₃] + H₂O.", "ωB97M-V": 8.1, "PBE0-D3(BJ)": 8.8, "r²SCAN-D4": 8.8, "LC-ωPBE-D3(BJ)": 8.6}, {"member": "Fe", "note": "[FeCl₂(H₂O)₄]⁺ + Cl⁻ ⇌ [FeCl₃(H₂O)₃] + H₂O.", "ωB97M-V": 9.9, "PBE0-D3(BJ)": 10.7, "r²SCAN-D4": 10.9, "LC-ωPBE-D3(BJ)": 10.6}, {"member": "Co", "note": "[CoCl₂(H₂O)₄]⁺ + Cl⁻ ⇌ [CoCl₃(H₂O)₃] + H₂O. For [CoCl₂(H₂O)₄]⁺: Its closed shell is unstable: letting the spins polarise lowers PBE0's energy by 0.01 eV in a small basis, but the energies are the closed shell's. Its record lists a doubt.", "ωB97M-V": 9.4, "PBE0-D3(BJ)": 10.2, "r²SCAN-D4": 10.3, "LC-ωPBE-D3(BJ)": 10.2, "CCSD(T)": 11.7}, {"member": "Ga", "note": "[GaCl₂(H₂O)₄]⁺ + Cl⁻ ⇌ [GaCl₃(H₂O)] + 3 H₂O.", "ωB97M-V": 10.3, "PBE0-D3(BJ)": 12.6, "r²SCAN-D4": 9.9, "LC-ωPBE-D3(BJ)": 12.9, "CCSD(T)": 15.2}, {"member": "Rh", "note": "[RhCl₂(H₂O)₄]⁺ + Cl⁻ ⇌ [RhCl₃(H₂O)₃] + H₂O.", "ωB97M-V": 10.2, "PBE0-D3(BJ)": 11.2, "r²SCAN-D4": 11.2, "LC-ωPBE-D3(BJ)": 10.5, "CCSD(T)": 11.6}, {"member": "In", "note": "[InCl₂(H₂O)₄]⁺ + Cl⁻ ⇌ [InCl₃(H₂O)₃] + H₂O.", "ωB97M-V": 9.3, "PBE0-D3(BJ)": 9.9, "r²SCAN-D4": 9.7, "LC-ωPBE-D3(BJ)": 9.6, "CCSD(T)": 10.3}, {"member": "Ir", "note": "[IrCl₂(H₂O)₄]⁺ + Cl⁻ ⇌ [IrCl₃(H₂O)₃] + H₂O.", "ωB97M-V": 12.2, "PBE0-D3(BJ)": 13.1, "r²SCAN-D4": 13.2, "LC-ωPBE-D3(BJ)": 12.5, "CCSD(T)": 14.2}, {"member": "Au", "note": "[AuCl₂(H₂O)₂]⁺ + Cl⁻ ⇌ [AuCl₃(H₂O)] + H₂O.", "ωB97M-V": 19.0, "PBE0-D3(BJ)": 20.3, "r²SCAN-D4": 20.0, "LC-ωPBE-D3(BJ)": 19.3, "CCSD(T)": 20.6}, {"member": "Bi", "note": "[BiCl₂(H₂O)₆]⁺ + Cl⁻ ⇌ [BiCl₃(H₂O)₃] + 3 H₂O.", "ωB97M-V": 10.5, "PBE0-D3(BJ)": 12.8, "r²SCAN-D4": 10.7, "LC-ωPBE-D3(BJ)": 12.6, "CCSD(T)": 13.6}], "agreement": {"margin": 0.5, "all methods": {"on_each_member's_sign": {"agree": 9, "disagree": 0}, "on_each_pair's_order": {"agree": 22, "disagree": 4, "too_close_to_tell": 10}}, "PBE0-D3(BJ) against ωB97M-V": {"on_each_member's_sign": {"agree": 9, "disagree": 0}, "on_each_pair's_order": {"agree": 27, "disagree": 0, "too_close_to_tell": 9}, "mean_difference": 1.19, "mean_absolute_difference_as_percent_of_the_mean_size": 10.8, "mean_absolute_difference_in_changes_between_members_as_percent_of_their_mean_size": 23.3}, "r²SCAN-D4 against ωB97M-V": {"on_each_member's_sign": {"agree": 9, "disagree": 0}, "on_each_pair's_order": {"agree": 25, "disagree": 0, "too_close_to_tell": 11}, "mean_difference": 0.644, "mean_absolute_difference_as_percent_of_the_mean_size": 6.7, "mean_absolute_difference_in_changes_between_members_as_percent_of_their_mean_size": 17.3}, "LC-ωPBE-D3(BJ) against ωB97M-V": {"on_each_member's_sign": {"agree": 9, "disagree": 0}, "on_each_pair's_order": {"agree": 26, "disagree": 0, "too_close_to_tell": 10}, "mean_difference": 0.878, "mean_absolute_difference_as_percent_of_the_mean_size": 8.0, "mean_absolute_difference_in_changes_between_members_as_percent_of_their_mean_size": 29.1}, "CCSD(T) against ωB97M-V": {"on_each_member's_sign": {"agree": 7, "disagree": 0}, "on_each_pair's_order": {"agree": 15, "disagree": 1, "too_close_to_tell": 5}, "mean_difference": 2.33, "mean_absolute_difference_as_percent_of_the_mean_size": 20.1, "mean_absolute_difference_in_changes_between_members_as_percent_of_their_mean_size": 45.1}}}, {"quantity": "the product's shortest bond from the centre to that ligand, in Å", "methods_and_checks": ["B3LYP-D4 in C-PCM water, with no outer waters. Each species' form was chosen by ωB97M-V, allowing for outer waters, and so needn't be its lowest without them, or in another method."], "members": [{"member": "Cr", "note": "In [CrCl₃(H₂O)₃].", "B3LYP-D4": 2.308}, {"member": "Fe", "note": "In [FeCl₃(H₂O)₃].", "B3LYP-D4": 2.292}, {"member": "Co", "note": "In [CoCl₃(H₂O)₃].", "B3LYP-D4": 2.235}, {"member": "Ga", "note": "In [GaCl₃(H₂O)].", "B3LYP-D4": 2.186}, {"member": "Rh", "note": "In [RhCl₃(H₂O)₃].", "B3LYP-D4": 2.322}, {"member": "In", "note": "In [InCl₃(H₂O)₃].", "B3LYP-D4": 2.459}, {"member": "Ir", "note": "In [IrCl₃(H₂O)₃].", "B3LYP-D4": 2.344}, {"member": "Au", "note": "In [AuCl₃(H₂O)].", "B3LYP-D4": 2.274}, {"member": "Bi", "note": "In [BiCl₃(H₂O)₃].", "B3LYP-D4": 2.605}]}]}